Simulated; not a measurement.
{"formula": "CaCoIn4", "space_group": "Cmcm", "property": "orbital make-up of the electronic states", "method": {"name": "r²SCAN, with Löwdin's projections of the states", "program": "our DFT code", "known_error": "In our tests on 61 crystals, our DFT code and VASP agreed within 0.05 eV on a centre and 1 point on a share nine times in ten, but another choice of orbitals often changes a share by 10 to 60% of itself, and typically moves a centre by 0.1 eV, or by 0.3 for an early metal's d and 0.7 for a metal's p."}, "notes": ["Our DFT code projects the states on free atoms' orbitals, made orthogonal by Löwdin's method, and our own script averages over energy, so counts and shares are approximate.", "A shell's centre is the mean energy of the middle 80% of its filled states, over all its element's atoms, and its marks are the means around their 10% and 90% points. Its count includes its share of the bonds, so a formally empty shell has one too.", "Energies are from the Fermi level, and states are counted down to −12 eV, or −17 for In 5s and In 5p. A shell may have gaps between its marks, so its centre is a mean and needn't be a level. Weight in a distant band can pull a mark far out, and the centre too.", "Densities of states are of both spins, and are converged to about 5%, except beside narrow peaks and in dips. Those at the Fermi level are averaged over about 0.1 eV, so beside a steep edge they take in its tail.", "The rest of the states lies in shells that aren't named, such as most elements' outer s, or in no orbital, as between the atoms. Most metals' empty p shells aren't projected on, so their neighbours' counts and shares take in part of that weight.", "The empty d shell of Ca is projected on for the shares, and not for the counts.", "The d shell of Ca is wide enough to take in part of the neighbours' states, so its weight at the Fermi level can be too high.", "These states are calculated without spin–orbit coupling, which would split In 5p.", "The remaining notes are on the crystal's structure and ground state.", "r²SCAN puts the magnetic metals Cr, Fe and Co too low in energy beside many of their compounds, so one that has been made can seem unstable, most of all where that element is among its competing phases.", "r²SCAN can give a metal moments that are too large, or that the real one lacks, and can choose the wrong order."], "values": {"filled_shells": {"Co 3d": {"electrons_per_atom": 7.9, "centre_eV": -1.98, "lower_mark_eV": -3.3, "upper_mark_eV": -0.7}, "In 5s": {"electrons_per_atom": 1.2, "centre_eV": -5.44, "lower_mark_eV": -8.6, "upper_mark_eV": -1.7}, "In 5p": {"electrons_per_atom": 2.2, "centre_eV": -3.02, "lower_mark_eV": -7.2, "upper_mark_eV": -0.6}}, "states_at_the_fermi_level_per_eV_per_atom": 0.44, "mean_states_per_eV_per_atom_in_ranges_from_the_fermi_level": {"−1.5 to 0 eV": 0.66, "−0.3 to 0 eV": 0.49, "0 to 0.3 eV": 0.39, "0 to 1.5 eV": 0.43}, "shares_at_the_fermi_level_percent": {"In 5p": 43, "Co 3d": 32, "Ca 3d": 11, "In 5s": 9, "the rest": 5}, "states_at_the_fermi_level_per_eV_per_atom_of_its_element": {"Ca 3d": 0.3, "Co 3d": 0.86, "In 5s": 0.057, "In 5p": 0.29}}, "structure": {"cell": {"a": 4.372, "b": 16.829, "c": 7.444}, "sites": [["Ca", "4c", 0, 0.3739, 0.25], ["Co", "4c", 0, 0.7264, 0.25], ["In", "4a", 0, 0, 0], ["In", "4c", 0, 0.5713, 0.25], ["In", "8f", 0, 0.1864, 0.0477]], "relaxed_in": "r²SCAN", "starting_structure": "a calculated one from the Alexandria database"}, "ground_state": {"method": "r²SCAN", "program": "our DFT code", "energy_above_hull_meV_per_atom": 68, "magnetic_order": "antiferromagnetic"}, "notes_on_the_results": {"notes": ["Within 1.5 eV of the Fermi level the density of states, per eV and atom and averaged over about 0.1 eV, is highest (0.91) at the lower end of that range. Within 1.5 eV of the Fermi level it is lowest (0.34) at +1.05 eV.", "The remaining notes are on the crystal's structure and ground state.", "Another structure of this formula, one built by analogy with a form of CaRhIn₄, in space group Pmma, lies 10 meV per atom below the crystal."]}, "run_times": {"this_property": ["Our DFT code, r²SCAN single point with density of states, with its SCF unconverged, 2 runs (24 atoms, 120 k-points, 540-point k-mesh for the density of states, spin-polarised): 3.6 to 7.9 min each on 16 vCPUs.", "Our DFT code, r²SCAN single point with density of states, 2 runs (24 atoms, 120 k-points, 540-point k-mesh for the density of states, spin-polarised): 12 to 14 min each on 32 vCPUs (Intel Xeon).", "Together these used 17 vCPU-hours.", "Of these, the runs added for the analysis of the shells (methods run: r²SCAN) used 9.8 vCPU-hours.", "Of these, the runs added for the analysis of the Fermi level (methods run: r²SCAN) used 7.3 vCPU-hours.", "A calculation may also rest on runs that weren't added for it."]}}